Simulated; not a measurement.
{"formula": "TlTa(PO4)2", "space_group": "P-3m1", "property": "effective masses", "method": {"name": "r²SCAN without spin–orbit coupling or phonons, as the bare bands' conductivity masses, averaged over each edge's carriers at 300 K", "program": "The DFT code and BoltzTraP2 26.3.1", "known_error": "We have no test on bands as narrow as its holes', whose masses depend strongly on the functional, and whose real carriers often hop as small polarons, while in our tests the electrons' masses of 12 semiconductors were 8% off HSE06's."}, "notes": ["A carrier's mass is the harmonic mean over directions.", "The distance to the next band is the least at one k-point, among the states within 0.1 eV of the edge.", "Spin–orbit coupling on its heavy atoms can change the masses markedly.", "Values are capped at 50 mₑ. A heavier mass is only rough, and the interpolation's noise can make it far too light.", "The remaining notes are on the crystal's structure and ground state.", "In a wide-gap oxide of Ti, V, Nb, Ta, Mo or W, the gap in r²SCAN is typically 0 to 15% below the measured edge of absorption, by our tests."], "caution": "Some of these results are doubtful; see the notes after them.", "values": {"electron_mass_mₑ": 1.1, "electron_masses_by_direction_mₑ": {"in the ab plane": 0.76, "along c": "over 50"}, "electron_density_of_states_mass_mₑ": 2.4, "effective_density_of_conduction_states_at_300_K_per_cm3": 9.3e+19, "conduction_bottom_at": "Γ", "distance_to_the_next_conduction_band_eV": 0.26, "hole_mass_mₑ": 4.8, "hole_masses_by_direction_mₑ": {"in the ab plane": 7.7, "along c": 2.7}, "hole_density_of_states_mass_mₑ": 12, "effective_density_of_valence_states_at_300_K_per_cm3": 1e+21, "valence_top_at": "L", "distance_to_the_next_valence_band_eV": 0.1}, "structure": {"cell": {"a": 5.208, "c": 8.229}, "sites": [["Tl", "1a", 0, 0, 0], ["Ta", "1b", 0, 0, 0.5], ["P", "2d", "1/3", "2/3", 0.2859], ["O", "2d", "1/3", "2/3", 0.1063], ["O", "6i", 0.1751, 0.8249, 0.3602]], "relaxed_in": "r²SCAN", "starting_structure": "a calculated one from the Materials Project"}, "ground_state": {"method": "r²SCAN", "program": "dft", "energy_above_hull_meV_per_atom": 8, "magnetic_order": "none"}, "notes_on_the_results": {"notes": ["Electrons, whose edge lies at Γ: 0.76 mₑ in the ab plane and 4900 along c, with a harmonic mean of 1.14. Their density-of-states mass, with all bands and valleys, is 2.39 mₑ. At the edge's own wavevector, the next band lies 0.37 eV higher. Among the states within 0.1 eV of the edge, that vertical distance falls to about 0.26 eV.", "HSE06 puts the valence top at H, so the holes' masses may differ from these.", "With spin–orbit coupling the conduction bottom is at A, so the electrons' masses may differ from these.", "The remaining notes are on the crystal's structure and ground state.", "The crystal lies 8 meV per atom above another structure of this formula, one from OQMD in space group C2/m."]}, "run_times": {"this_property": ["r²SCAN single point with band energies, 2 runs (12 atoms, 75 k-points): 9 s (bands at 1 k-point) and 15 s (bands at 40 k-points) on 4 vCPUs (Intel Xeon).", "r²SCAN single point with band energies, 4 runs (12 atoms, 75 k-points): from 8 s (bands at 162 k-points) to 12 s (bands at 320 k-points) on 16 vCPUs (Intel Xeon), summing to 39 s.", "BoltzTraP2, band interpolation and Boltzmann transport (12 atoms, 7 bands, 417 irreducible k-points): 7 s on 4 vCPUs (AMD EPYC).", "Together these used 12 vCPU-minutes."]}}